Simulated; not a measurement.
{"formula": "HfNi2B2", "space_group": "I4/mmm", "property": "relaxed structure and formation energy", "method": {"name": "r²SCAN", "program": "dft", "known_error": "On alloys and other crystals with few anions or none in our tests, it missed measured formation enthalpies by 0.05 eV per atom and volumes by 1.5% on average. Its competing phases and elements may have used any of our builds. Put on one zero, their energies agreed within 0.13 meV per atom in nine of ten, but about one magnetic run in fifty ended in another state."}, "notes": ["A learned potential took the relaxation's first steps, and DFT finished it. No distortion of lower symmetry was looked for, except any that an order of spins or orbitals brings, so the crystal may be unstable against one.", "The values with spin–orbit coupling rest on a further run, with no atom moved. All the others leave it out.", "The hull is built from a list of measured and predicted phases of these elements, in the same method. Most of those were relaxed by a learned potential and then loosely by DFT, which in a few left the potential's cell as it was.", "In our tests the cohesive energies of 22 transition metals missed by 0.4 eV per atom on average, and a compound carries its elements' errors in proportion.", "The states at the Fermi level are averaged over about 0.1 eV.", "The formation energy is relative to hcp Hf, ferromagnetic fcc Ni and α-rhombohedral B.", "Our list of phases has no other structure of this formula, so none was compared."], "structure": {"cell": {"a": 3.406, "c": 8.703}, "sites": [["Hf", "2a", 0, 0, 0], ["Ni", "4d", 0, 0.5, 0.25], ["B", "4e", 0, 0, 0.3986]], "relaxed_in": "r²SCAN", "before_relaxation": {"source": "a calculated one from the Alexandria database", "space_group": "I4/mmm", "cell": {"a": 3.43, "c": 8.739}, "sites": [["Hf", "2a", 0, 0, 0], ["Ni", "4d", 0, 0.5, 0.25], ["B", "4e", 0, 0, 0.3999]]}}, "values": {"formation_energy_eV_per_atom": -0.675, "energy_above_hull_meV_per_atom": 32, "cohesive_energy_eV_per_atom": 6.29, "band_gap_eV": 0.0, "states_at_fermi_level_per_eV_per_atom": 0.5, "unenhanced_sommerfeld_coefficient_mJ_per_K2_per_mol_of_atoms": 1.19, "density_g_per_cm3": 10.44, "volume_Å3_per_atom": 10.1, "magnetic_order": "none", "formation_energy_with_spin_orbit_eV_per_atom": -0.676, "band_gap_with_spin_orbit_eV": 0.0, "states_at_fermi_level_with_spin_orbit_per_eV_per_atom": 0.49, "dimensions_of_bonding": 3, "is_polar": false, "nearest_neighbours_Å": {"B–B": 1.76, "Ni–B": 2.14, "Hf–B": 2.56}, "neighbours": {"Hf": "8 B at 2.56 Å, 8 Ni at 2.76 Å and 4 Hf at 3.41 Å", "Ni": "4 B at 2.14 Å, 4 Ni at 2.41 Å and 4 Hf at 2.76 Å [NiB₄ tetrahedron]", "B": "1 B at 1.76 Å, 4 Ni at 2.14 Å and 4 Hf at 2.56 Å"}, "lowest_mixture_of_other_formulas": [{"formula": "Hf3Ni20B6", "space_group": "Fm-3m", "share_of_atoms": 0.58, "formation_energy_eV_per_atom": -0.444, "structure_is_from": "the Materials Project"}, {"formula": "HfB2", "space_group": "P6/mmm", "share_of_atoms": 0.42, "formation_energy_eV_per_atom": -1.07, "structure_is_from": "the Materials Project"}], "energy_above_that_mixture_meV_per_atom": 32}, "notes_on_the_results": {"notes": ["The relaxed crystal is itself among the listed phases, one from Alexandria.", "No lower state came from starting with parallel or opposed spins. The first, coarse run had moments, which died in the relaxation."]}, "run_times": {"relaxation_and_ground_state": ["The learned potential PET-OMat, first guess at the structure, which DFT may not use (5 atoms): 10 s on 4 vCPUs (AMD EPYC).", "r²SCAN single point, 11 runs: from 5 s (5 atoms, 1,600 k-points) to 22 s (10 atoms, 300 k-points, spin-polarised, light settings) on 4 vCPUs (AMD EPYC), summing to 2.2 min.", "r²SCAN relaxation, 3 runs (5 atoms): from 11 s (864 k-points, spin-polarised, 5 steps) to 14 s (1,600 k-points, 4 steps) on 4 vCPUs (AMD EPYC), summing to 38 s.", "r²SCAN single point with band energies (5 atoms, 864 k-points, bands at 348 k-points): 13 s on 4 vCPUs (AMD EPYC).", "r²SCAN single point with density of states (5 atoms, 432 k-points, 3,456-point k-mesh for the density of states): 12 s on 4 vCPUs (AMD EPYC).", "r²SCAN+SOC single point with density of states (5 atoms, 432 k-points, 3,456-point k-mesh for the density of states): 9 s on 16 vCPUs (AMD EPYC).", "Together these used 16 vCPU-minutes."]}}